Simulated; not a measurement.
{"material": "Pt₂Ge on GaAs(001)", "family": "semiconductors under one contact", "design": {"semiconductor": "GaAs", "face": "(001)", "contact": "Pt2Ge"}, "name": "Pt₂Ge on GaAs(001)", "semiconductor": "GaAs", "semiconductor_face": "(001)", "contact": "Pt2Ge", "contact_structure": "Fe₂P type", "contact_space_group": "P-62m", "spin": "none, so any magnetic order is left out", "terminating_element": null, "segregated_element": null, "method": "Periodic cells of alternating semiconductor and contact, each with two interfaces and its own orientation of the contact, which takes the strain. The learned potential PET-MAD chose each cell's endings and arrangement. Our DFT code then relaxed all but the semiconductor's middle in r²SCAN (PAW, 480 eV). A barrier joins r²SCAN's Fermi level to the bulk's HSE06 band edges through the electrostatic potential in that middle, with spin–orbit coupling in the valence edge. It and the interface energy are means of the cell's two interfaces. The interface energy is against the bulk semiconductor and the strained contact, whose strain energy is the learned potential's, at the chemical potentials given, which are in the middle of any range that is left free, and against the pure element for any added atoms. That with no reservoir has each cell at the potentials that favour it least, of those that the two crystals allow. A relaxation has settled once its forces are under 0.12 eV/Å and the next step promises under 0.03 eV, or once they are under 0.35 eV/Å and two steps have gained under 0.03 eV.", "check_against_measurements": {"summary": "The calculated electron barriers were compared with 84 published values, for cleanly laid metals and a few silicides on 16 semiconductors, and their difference between two semiconductors under one contact was 0.42 eV off (root mean square), or 0.38 eV without two partly finished cases. Diamond, SiC, GaN and ZnO were then set aside, as their barriers had been 0.6 to 1.2 eV off in separate checks of changing the contact, and on the other eleven it was 0.30 eV off, against 0.58 eV for predicting none, with barriers that were 0.16 eV too low on average, and nearly 0.4 eV on ZnS, ZnTe and CdTe. The difference between two contacts on one III–V crystal was worse than predicting none, and so was that between two nitrides or other such compounds on Si or Ge. On Ge, counting a later comparison, six of the seven contacts that were calculated under 0.35 eV measure 0.49 to 0.60. The ordered alloys, InAs, GaSb, AlSb, AlP, BP, BAs, BeTe, CdSe, the polar faces of CdS, compound contacts on any of these but Si and Ge, hole barriers, interface energies and the effect of changing the face are unchecked.", "properties": {"electron barrier": {"bar": "missed, with an error in a change of 0.42 eV, against a bar of 0.40 and 1.50 for predicting no change, once two partly finished cases are counted", "least_change_taken_as_resolved": "0.45 eV"}}, "failed": {"a barrier's change between two contacts on one III–V crystal": "an error in a change of 0.22 eV, against a bar of 0.40 and 0.17 for predicting no change", "a barrier's change between two nitrides or other such compounds on Si or Ge": "an error in a change of 0.36 eV, against a bar of 0.40 and 0.26 for predicting no change"}}, "notes": ["arsenic's chemical potential is against its layers as r²SCAN relaxed them, which lie much further apart than in grey arsenic", "every interface is clean and at 0 K; the search lets the outer 3 to 4 Å of each crystal mix, which for a reactive metal can take up most or all of the contact, as that may be only 11 Å thick", "the search is short and can miss the lowest arrangement, and the barriers have no image lowering or band bending", "the k-mesh is shifted to leave out the zone's centre, so states at a band's very edge aren't sampled; a negative barrier means that the Fermi level lies in the band, and its size is rough", "VASP supplied the band edges' small steps from the k-mesh to the true extrema, and the spin–orbit shift"], "caution": "Some of these results are doubtful; see the notes after them.", "electron_barrier_eV": 0.82, "hole_barrier_eV": 0.4, "hse06_band_gap_eV": 1.23, "interface_energy_J_per_m2": 0.56, "interface_energy_with_no_reservoir_J_per_m2": 0.76, "values_are": "means over the cells", "cells_without_a_result": 0, "barrier_standard_error_eV": 0.14, "barrier_standard_error_is": "from the 0.14 eV by which such a contact's cells usually scatter", "chemical_potentials_against_the_elements_eV": {"Ga": -0.45, "As": -0.45, "Pt": -0.27, "Ge": -0.54}, "cells": [{"contact_face": "(10-10)", "contact_strains_percent": [6.8, -5.8], "area_angstrom2": 96.5, "formula": "As42Ga46Ge32Pt66", "electron_barrier_eV": 0.82, "hole_barrier_eV": 0.4, "interface_energy_J_per_m2": 0.56, "rough_electron_barriers_at_the_semiconductors_upper_and_lower_faces_from_the_field_in_its_middle_eV": [0.89, 0.76], "k_mesh": [4, 2, 1], "largest_force_eV_per_angstrom": 0.069, "relaxation_settled": true, "thickest_mixed_layer_angstrom": 2.3, "contact_atoms": 98, "contact_atoms_over_3.6_angstrom_from_the_semiconductors": 51, "structure_from_the_learned_potential": {"lattice_angstrom": [[8.019, 0.0, 0.0], [0.0, 12.029, 0.0], [0.026, 1.706, 37.405]], "species": ["Ge", "Ge", "Ge", "Ge", "Pt", "Pt", "Pt", "Pt", "Pt", "Pt", "Pt", "Pt", "Ge", "Pt", "Ge", "Ge", "Ge", "Ga", "Pt", "Ga", "Pt", "Pt", "Pt", "Pt", "Pt", "Ga", "Pt", "Ga", "As", "As", "As", "As", "As", "As", "Ga", "Ga", "Ga", "Ga", "Ga", "Ga", "As", "As", "As", "As", "As", "As", "Ga", "Ga", "Ga", "Ga", "Ga", "Ga", "As", "As", "As", "As", "As", "As", "Ga", "Ga", "Ga", "Ga", "Ga", "Ga", "As", "As", "As", "As", "As", "As", "Ga", "Ga", "Ga", "Ga", "Ga", "Ga", "As", "As", "As", "As", "As", "As", "Ga", "Ga", "Ga", "Ga", "Ga", "Ga", "As", "As", "As", "As", "As", "As", "Ga", "Ga", "Ga", "Ga", "Ga", "Ga", "As", "As", "As", "As", "As", "As", "Pt", "Pt", "Pt", "Ga", "Pt", "Pt", "Ga", "Pt", "Pt", "Ga", "Ga", "Ge", "Pt", "Ga", "Ga", "Ge", "Pt", "Pt", "Pt", "Pt", "Pt", "Ge", "Pt", "Pt", "Ge", "Pt", "Pt", "Pt", "Ge", "Ge", "Ge", "Ge", "Pt", "Pt", "Pt", "Pt", "Ge", "Ge", "Ge", "Ge", "Pt", "Pt", "Pt", "Pt", "Pt", "Pt", "Pt", "Pt", "Ge", "Ge", "Ge", "Ge", "Pt", "Pt", "Pt", "Pt", "Pt", "Pt", "Pt", "Pt", "Ge", "Ge", "Ge", "Ge", "Pt", "Pt", "Pt", "Pt", "Pt", "Pt", "Pt", "Pt", "Ge", "Ge", "Ge", "Ge", "Pt", "Pt", "Pt", "Pt"], "cartesian_positions_angstrom": [[1.871, 1.633, -13.433], [0.743, 5.42, -14.109], [4.21, 11.189, -13.73], [5.921, 8.136, -13.297], [6.059, 0.93, -13.215], [0.548, 11.561, -13.246], [7.867, 3.276, -13.103], [6.566, 5.87, -12.834], [3.861, 5.043, -13.319], [1.855, 7.232, -12.763], [3.868, 9.064, -12.114], [6.543, 10.13, -12.133], [1.168, 9.586, -11.921], [3.775, 2.443, -12.128], [5.771, 3.822, -11.697], [3.977, 6.686, -11.432], [7.615, 1.426, -11.329], [1.91, 4.105, -11.805], [4.369, 11.78, -11.37], [7.981, 6.832, -11.01], [1.787, 0.518, -10.925], [2.054, 5.886, -10.112], [5.863, 5.784, -10.112], [5.56, 1.886, -9.981], [2.636, 10.044, -9.9], [5.292, 9.893, -9.871], [7.869, 9.072, -9.887], [3.092, 2.158, -9.656], [2.054, 7.976, -8.683], [5.964, 7.774, -8.595], [5.997, 3.895, -8.536], [5.929, 11.984, -8.527], [2.099, 4.069, -8.478], [1.99, 11.918, -8.497], [0.019, 8.027, -7.174], [0.009, 3.933, -7.139], [3.985, 8.086, -7.084], [7.958, 11.981, -7.122], [4.074, 4.085, -7.026], [4.015, 0.057, -7.044], [4.004, 2.053, -5.646], [4.021, 6.077, -5.649], [4.001, 10.064, -5.656], [8.023, 1.958, -5.686], [8.029, 5.986, -5.732], [8.013, 9.993, -5.687], [6.015, 10.024, -4.253], [6.015, 2.005, -4.253], [6.015, 6.015, -4.253], [2.005, 10.024, -4.253], [2.005, 2.005, -4.253], [2.005, 6.015, -4.253], [6.015, 0.0, -2.835], [6.015, 4.01, -2.835], [6.015, 8.019, -2.835], [2.005, 12.029, -2.835], [2.005, 4.01, -2.835], [2.005, 8.019, -2.835], [0.0, 8.019, -1.418], [0.0, 0.0, -1.418], [0.0, 4.01, -1.418], [4.01, 8.019, -1.418], [4.01, 0.0, -1.418], [4.01, 4.01, -1.418], [0.0, 10.024, 0.0], [0.0, 2.005, 0.0], [0.0, 6.015, 0.0], [4.01, 10.024, 0.0], [4.01, 2.005, 0.0], [4.01, 6.015, 0.0], [2.005, 6.015, 1.418], [2.005, 10.024, 1.418], [2.005, 2.005, 1.418], [6.015, 6.015, 1.418], [6.015, 10.024, 1.418], [6.015, 2.005, 1.418], [2.005, 8.019, 2.835], [2.005, 12.029, 2.835], [2.005, 4.01, 2.835], [6.015, 8.019, 2.835], [6.015, 12.029, 2.835], [6.015, 4.01, 2.835], [4.01, 4.01, 4.253], [4.01, 8.019, 4.253], [4.01, 0.0, 4.253], [8.019, 4.01, 4.253], [8.019, 8.019, 4.253], [8.019, 0.0, 4.253], [3.988, 6.004, 5.638], [4.028, 10.05, 5.734], [4.006, 1.998, 5.672], [8.035, 6.008, 5.701], [8.018, 10.03, 5.681], [7.976, 1.996, 5.628], [1.954, 2.12, 7.003], [5.963, 5.892, 7.044], [6.016, 1.97, 7.101], [6.07, 9.948, 7.183], [1.967, 10.195, 7.13], [2.049, 6.011, 7.138], [1.763, 0.258, 8.53], [5.933, 11.954, 8.673], [6.142, 7.803, 8.533], [2.272, 8.141, 8.426], [6.018, 3.915, 8.54], [1.927, 4.016, 8.563], [7.766, 1.102, 9.918], [4.185, 8.235, 9.888], [3.783, 0.679, 9.876], [3.935, 3.294, 9.843], [7.96, 4.073, 10.015], [5.669, 10.97, 10.993], [-0.082, 6.579, 10.061], [5.93, 7.045, 11.62], [1.464, 8.48, 10.682], [3.25, 10.382, 10.938], [1.871, 1.073, 11.331], [7.209, 9.138, 11.402], [5.545, 2.002, 11.53], [3.256, 6.897, 11.796], [7.364, 0.286, 12.268], [6.471, 4.516, 11.909], [1.347, 10.67, 12.542], [4.036, 4.519, 12.122], [0.034, 2.692, 12.574], [1.254, 5.444, 12.234], [6.694, 10.265, 13.562], [4.442, 1.078, 13.486], [4.816, 7.773, 13.978], [0.546, 7.927, 13.193], [2.228, 3.651, 13.564], [4.06, 10.654, 13.531], [2.032, 1.142, 13.847], [7.066, 5.85, 13.953], [2.556, 8.644, 14.29], [4.651, 5.357, 14.462], [0.704, 11.157, 14.873], [7.055, 2.404, 14.747], [5.053, 1.526, 15.881], [6.917, 10.3, 16.349], [2.783, 4.604, 15.887], [0.455, 7.898, 15.936], [0.455, 5.473, 16.016], [2.589, 2.165, 16.177], [5.876, 8.092, 16.231], [4.62, 11.14, 15.933], [6.223, 4.228, 16.148], [0.384, 1.102, 16.325], [3.412, 7.292, 16.464], [2.344, 10.023, 16.333], [0.786, 3.558, 17.691], [3.082, 12.288, 17.801], [6.794, 6.43, 17.795], [4.685, 9.566, 17.997], [6.551, 2.69, 18.193], [0.803, 11.344, 18.161], [4.505, 5.466, 17.863], [2.564, 8.514, 18.528], [1.798, 6.091, 18.498], [4.065, 2.936, 18.153], [0.139, 8.919, 18.499], [6.405, 12.286, 18.193], [6.9, 4.539, 19.895], [0.968, 1.557, 19.723], [5.821, 8.305, 20.248], [3.225, 10.638, 20.202], [1.532, 4.056, 20.053], [3.448, 1.227, 20.077], [7.83, 6.849, 20.034], [5.694, 10.745, 19.969], [3.917, 4.814, 20.164], [5.788, 1.907, 20.506], [1.846, 7.97, 20.859], [8.221, 10.904, 20.49], [0.205, 3.249, 22.035], [2.307, 12.431, 22.157], [6.449, 6.308, 22.123], [4.098, 9.158, 22.519], [4.063, 6.905, 21.501], [5.806, 3.983, 22.124], [1.796, 10.065, 22.402], [7.749, 0.853, 21.885], [2.151, 5.375, 22.281], [3.66, 2.876, 22.261], [7.539, 9.046, 22.364], [5.77, 11.556, 22.29]]}, "structure_relaxed_in_r2scan": {"lattice_angstrom": [[8.019, 0.0, 0.0], [0.0, 12.029, 0.0], [-0.074, 1.666, 37.435]], "species": ["Ge", "Ge", "Ge", "Ge", "Pt", "Pt", "Pt", "Pt", "Pt", "Pt", "Pt", "Pt", "Ge", "Pt", "Ge", "Ge", "Ge", "Ga", "Pt", "Ga", "Pt", "Pt", "Pt", "Pt", "Pt", "Ga", "Pt", "Ga", "As", "As", "As", "As", "As", "As", "Ga", "Ga", "Ga", "Ga", "Ga", "Ga", "As", "As", "As", "As", "As", "As", "Ga", "Ga", "Ga", "Ga", "Ga", "Ga", "As", "As", "As", "As", "As", "As", "Ga", "Ga", "Ga", "Ga", "Ga", "Ga", "As", "As", "As", "As", "As", "As", "Ga", "Ga", "Ga", "Ga", "Ga", "Ga", "As", "As", "As", "As", "As", "As", "Ga", "Ga", "Ga", "Ga", "Ga", "Ga", "As", "As", "As", "As", "As", "As", "Ga", "Ga", "Ga", "Ga", "Ga", "Ga", "As", "As", "As", "As", "As", "As", "Pt", "Pt", "Pt", "Ga", "Pt", "Pt", "Ga", "Pt", "Pt", "Ga", "Ga", "Ge", "Pt", "Ga", "Ga", "Ge", "Pt", "Pt", "Pt", "Pt", "Pt", "Ge", "Pt", "Pt", "Ge", "Pt", "Pt", "Pt", "Ge", "Ge", "Ge", "Ge", "Pt", "Pt", "Pt", "Pt", "Ge", "Ge", "Ge", "Ge", "Pt", "Pt", "Pt", "Pt", "Pt", "Pt", "Pt", "Pt", "Ge", "Ge", "Ge", "Ge", "Pt", "Pt", "Pt", "Pt", "Pt", "Pt", "Pt", "Pt", "Ge", "Ge", "Ge", "Ge", "Pt", "Pt", "Pt", "Pt", "Pt", "Pt", "Pt", "Pt", "Ge", "Ge", "Ge", "Ge", "Pt", "Pt", "Pt", "Pt"], "cartesian_positions_angstrom": [[2.023, 1.752, -13.545], [0.953, 5.371, -13.974], [4.333, 11.262, -13.739], [5.956, 8.12, -13.313], [6.047, 1.017, -13.153], [0.667, 11.744, -13.249], [7.869, 3.297, -13.143], [6.519, 5.843, -12.843], [3.747, 5.163, -13.31], [1.832, 7.365, -12.719], [3.895, 9.137, -12.154], [6.576, 10.177, -12.27], [1.192, 9.748, -11.942], [3.831, 2.502, -12.114], [5.836, 3.847, -11.627], [3.987, 6.774, -11.358], [7.666, 1.495, -11.329], [1.908, 4.055, -11.732], [4.332, 11.831, -11.345], [7.959, 6.856, -11.004], [1.726, 0.467, -10.796], [2.035, 5.917, -10.11], [5.888, 5.844, -10.09], [5.599, 1.91, -9.966], [2.726, 9.983, -9.875], [5.383, 9.966, -9.962], [7.866, 9.151, -9.999], [3.101, 2.16, -9.698], [2.015, 7.97, -8.638], [5.974, 7.842, -8.591], [6.007, 3.92, -8.538], [5.914, 12.006, -8.505], [2.096, 4.076, -8.494], [1.991, 11.815, -8.463], [-0.004, 8.0, -7.149], [0.02, 3.928, -7.155], [3.986, 8.084, -7.1], [7.942, 11.958, -7.121], [4.069, 4.099, -7.046], [4.001, 0.053, -7.022], [3.999, 2.065, -5.648], [4.019, 6.083, -5.65], [4.004, 10.051, -5.654], [8.026, 1.953, -5.698], [8.024, 5.967, -5.723], [8.008, 9.98, -5.682], [6.015, 10.024, -4.253], [6.015, 2.005, -4.253], [6.015, 6.015, -4.253], [2.005, 10.024, -4.253], [2.005, 2.005, -4.253], [2.005, 6.015, -4.253], [6.015, 0.0, -2.835], [6.015, 4.01, -2.835], [6.015, 8.019, -2.835], [2.005, 12.029, -2.835], [2.005, 4.01, -2.835], [2.005, 8.019, -2.835], [0.0, 8.019, -1.418], [0.0, 0.0, -1.418], [0.0, 4.01, -1.418], [4.01, 8.019, -1.418], [4.01, 0.0, -1.418], [4.01, 4.01, -1.418], [0.0, 10.024, 0.0], [0.0, 2.005, 0.0], [0.0, 6.015, 0.0], [4.01, 10.024, 0.0], [4.01, 2.005, 0.0], [4.01, 6.015, 0.0], [2.005, 6.015, 1.418], [2.005, 10.024, 1.418], [2.005, 2.005, 1.418], [6.015, 6.015, 1.418], [6.015, 10.024, 1.418], [6.015, 2.005, 1.418], [2.005, 8.019, 2.835], [2.005, 12.029, 2.835], [2.005, 4.01, 2.835], [6.015, 8.019, 2.835], [6.015, 12.029, 2.835], [6.015, 4.01, 2.835], [4.01, 4.01, 4.253], [4.01, 8.019, 4.253], [4.01, 0.0, 4.253], [8.019, 4.01, 4.253], [8.019, 8.019, 4.253], [8.019, 0.0, 4.253], [3.979, 6.008, 5.626], [4.036, 10.052, 5.739], [4.029, 2.004, 5.679], [8.053, 6.007, 5.686], [8.041, 10.034, 5.675], [7.981, 1.997, 5.642], [1.972, 2.133, 7.009], [5.969, 5.908, 6.995], [6.035, 1.975, 7.15], [6.093, 9.979, 7.167], [1.983, 10.185, 7.15], [2.059, 6.009, 7.139], [1.81, 0.253, 8.53], [5.995, 11.938, 8.712], [6.129, 7.83, 8.446], [2.247, 8.126, 8.452], [5.983, 3.977, 8.506], [1.955, 4.036, 8.557], [7.853, 1.152, 9.84], [4.207, 8.171, 9.877], [3.803, 0.661, 9.909], [3.947, 3.275, 9.843], [7.958, 4.172, 9.951], [5.667, 10.904, 10.997], [-0.142, 6.658, 9.885], [5.971, 7.04, 11.638], [1.472, 8.412, 10.731], [3.255, 10.295, 10.948], [1.881, 1.015, 11.392], [7.275, 9.132, 11.427], [5.57, 2.033, 11.506], [3.31, 6.897, 11.827], [7.376, 0.291, 12.154], [6.46, 4.495, 11.832], [1.403, 10.713, 12.597], [4.019, 4.502, 12.113], [0.05, 2.688, 12.557], [1.262, 5.486, 12.24], [6.753, 10.349, 13.545], [4.345, 0.912, 13.273], [4.895, 7.688, 14.025], [0.571, 7.994, 13.298], [2.195, 3.741, 13.607], [4.134, 10.481, 13.479], [2.026, 1.261, 13.931], [7.117, 5.81, 13.882], [2.628, 8.592, 14.379], [4.705, 5.27, 14.427], [0.738, 11.15, 14.934], [6.958, 2.33, 14.673], [4.793, 1.576, 15.615], [6.866, 10.2, 16.261], [2.854, 4.63, 15.942], [0.548, 7.866, 16.016], [0.52, 5.445, 15.917], [2.462, 2.222, 16.318], [5.819, 8.008, 16.347], [4.59, 11.172, 15.917], [6.263, 4.198, 16.108], [0.296, 1.119, 16.3], [3.388, 7.322, 16.582], [2.409, 10.046, 16.375], [0.755, 3.61, 17.72], [2.73, 12.32, 17.927], [6.928, 6.352, 17.765], [4.703, 9.578, 18.064], [6.624, 2.606, 18.132], [0.452, 11.383, 18.226], [4.577, 5.459, 17.819], [2.494, 8.623, 18.575], [1.75, 6.111, 18.579], [4.16, 2.846, 18.136], [0.01, 8.941, 18.546], [6.045, 12.28, 17.87], [6.767, 4.516, 19.91], [0.857, 1.563, 19.782], [5.844, 8.528, 20.462], [3.184, 10.635, 20.209], [1.463, 4.102, 20.07], [3.402, 1.337, 20.086], [7.684, 6.869, 20.079], [5.678, 10.963, 19.921], [3.895, 4.832, 20.058], [5.88, 1.772, 20.388], [1.783, 7.92, 20.833], [8.272, 10.856, 20.62], [0.175, 3.247, 22.031], [2.298, 12.437, 22.162], [6.376, 6.337, 22.157], [4.065, 9.163, 22.518], [4.051, 6.909, 21.464], [5.832, 4.005, 22.202], [1.832, 10.068, 22.46], [7.732, 0.823, 21.985], [2.157, 5.366, 22.2], [3.748, 2.824, 22.154], [7.657, 8.924, 22.53], [5.751, 11.533, 22.31]]}}], "notes_on_the_results": {"notes": ["in its cell the two crystals have mixed, so the interface isn't abrupt: the barrier there is that of the mixed layer found, and not of the contact's own crystal and face, and the interface energy includes the heat of that reaction, as far as this thin cell and short search let it go", "the search could add or remove atoms at the chemical potentials given, as if from a reservoir, and the interface energy includes what that gained; had the two crystals been their only source, with pure elements left over, the same cells would give 0.76 J/m², or less if those elements reacted in turn", "the calculated gap is 0.2 to 0.4 eV narrower than the measured one"]}, "run_times": ["structure search with the learned potential PET-MAD (186 atoms): 905 s on 16 vCPUs (AMD EPYC).", "r²SCAN relaxation in our DFT code (186 atoms): 347 s on 60 vCPUs (Intel Xeon).", "r²SCAN single point in our DFT code (186 atoms): 534 s on 60 vCPUs (Intel Xeon)."]}